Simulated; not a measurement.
{"formula": "BaSrHf2O6", "space_group": "I-42m", "property": "Raman spectrum", "method": {"name": "harmonic modes at Γ, from force constants, Born charges and Raman tensors by perturbation theory in r²SCAN, with Placzek's formula for a powder's areas at 532 nm and 300 K, off resonance", "program": "The DFT code, with our own scripts for the modes, their symmetries and their areas", "known_error": "In our tests on 40 insulators, half of 110 measured Raman lines were met within 1.4%, and nine in ten within 7%; none of those crystals had an imaginary mode at Γ."}, "notes": ["Strongest means of largest area. Widths aren't calculated, and a narrow line may stand taller.", "A mode whose frequency is imaginary or zero has no Raman strength.", "Only a few kinds of bond are examined in naming a mode's motion, so it may also stretch others.", "Polar modes are given at their transverse frequencies, with only the Raman area that is scattered within about 15 cm⁻¹ of those. Their longitudinal and oblique waves scatter at other frequencies, and are left out of the lines, the total and the shares.", "A negative frequency is an imaginary one.", "Stability away from Γ wasn't calculated.", "The values leave out spin–orbit coupling.", "The remaining notes are on the crystal's structure and ground state.", "The gap in r²SCAN is typically 20 to 30% too narrow, by our tests."], "caution": "Some of these results are doubtful; see the notes after them.", "structure": {"cell": {"a": 5.824, "c": 8.34}, "sites": [["Ba", "2a", 0, 0, 0], ["Sr", "2b", 0, 0, 0.5], ["Hf", "4d", 0, 0.5, 0.25], ["O", "4c", 0, 0.5, 0], ["O", "8i", 0.212, 0.212, 0.2595]], "relaxed_in": "r²SCAN", "starting_structure": "a calculated one from the Alexandria database"}, "values": {"lines_allowed_by_symmetry": 17, "strongest_line_cm-1": null, "strongest_line_percent_of_area": null, "strongest_line_efficiency_1e-9_per_cm_per_sr": null, "total_efficiency_1e-9_per_cm_per_sr": null, "lines": [{"frequency_cm-1": -35, "symmetry": "E", "area_percent_of_strongest": null, "kinetic_energy_and_motion": "O 84%, Sr 16%"}, {"frequency_cm-1": 111, "symmetry": "E", "area_percent_of_strongest": null, "kinetic_energy_and_motion": "Sr 64%, O 29%"}, {"frequency_cm-1": 122, "symmetry": "B2", "area_percent_of_strongest": null, "kinetic_energy_and_motion": "Sr 79%, Ba 17%"}, {"frequency_cm-1": 124, "symmetry": "E", "area_percent_of_strongest": null, "kinetic_energy_and_motion": "Ba 79%"}, {"frequency_cm-1": 131, "symmetry": "B2", "area_percent_of_strongest": null, "kinetic_energy_and_motion": "Ba 63%, Hf 24%"}, {"frequency_cm-1": 183, "symmetry": "A1", "area_percent_of_strongest": null, "kinetic_energy_and_motion": "O 100%"}, {"frequency_cm-1": 193, "symmetry": "E", "area_percent_of_strongest": null, "kinetic_energy_and_motion": "Hf 54%, O 44%"}, {"frequency_cm-1": 213, "symmetry": "B2", "area_percent_of_strongest": null, "kinetic_energy_and_motion": "O 77%, Hf 22%"}, {"frequency_cm-1": 222, "symmetry": "E", "area_percent_of_strongest": null, "kinetic_energy_and_motion": "O 68%, Hf 31%"}, {"frequency_cm-1": 223, "symmetry": "B1", "area_percent_of_strongest": null, "kinetic_energy_and_motion": "Hf 100%"}, {"frequency_cm-1": 243, "symmetry": "E", "area_percent_of_strongest": null, "kinetic_energy_and_motion": "O 58%, Hf 42%"}, {"frequency_cm-1": 251, "symmetry": "A1", "area_percent_of_strongest": null, "kinetic_energy_and_motion": "O 100%"}, {"frequency_cm-1": 391, "symmetry": "E", "area_percent_of_strongest": null, "kinetic_energy_and_motion": "O 99%"}, {"frequency_cm-1": 397, "symmetry": "B2", "area_percent_of_strongest": null, "kinetic_energy_and_motion": "O 99%"}, {"frequency_cm-1": 525, "symmetry": "E", "area_percent_of_strongest": null, "kinetic_energy_and_motion": "O 99%; stretches Hf–O"}, {"frequency_cm-1": 534, "symmetry": "B2", "area_percent_of_strongest": null, "kinetic_energy_and_motion": "O 99%; stretches Hf–O"}, {"frequency_cm-1": 582, "symmetry": "B1", "area_percent_of_strongest": null, "kinetic_energy_and_motion": "O 100%; stretches Hf–O"}], "optical_modes_by_where_symmetry_allows_them": {"Raman": "2A1 + 2B1", "Raman and infrared": "5B2 + 8E", "neither Raman nor infrared": "2A2"}, "mean_electronic_permittivity": 4.21}, "ground_state": {"method": "r²SCAN", "program": "dft", "energy_above_hull_meV_per_atom": 14, "magnetic_order": "none"}, "notes_on_the_results": {"notes": ["By the unsettled areas, the line of largest area above 50 cm⁻¹, at 111 cm⁻¹ and of symmetry E, has an efficiency of 21.0 × 10⁻⁹ per cm and steradian, and 22% of the area of all the transverse lines above 50 cm⁻¹. Together, they have 94.4 × 10⁻⁹ per cm and steradian.", "The line at 183 cm⁻¹ is 85% as strong as the strongest, so a small error could make them change places.", "No strongest line or area counts as a value, since the structure is unstable as calculated.", "For the three strongest lines by the unsettled areas, the sites with at least 15% of the kinetic energy are: Sr (64%) and O2 (19%) in the E line at 111 cm⁻¹; O2 (100%) in the A1 line at 183 cm⁻¹; O2 (100%) in the B1 line at 582 cm⁻¹. An element's sites are numbered in the structure's order.", "An imaginary frequency means that in r²SCAN the crystal would distort along that vibration. Moving the atoms along the vibration at 35i cm⁻¹ would lower the space group to Cm or C2, or further, depending on how its components are combined."]}, "run_times": {"this_property": ["r²SCAN DFPT Γ-point phonons, permittivity and Born charges with their ground state (10 atoms, 75 k-points, further k-points of its own for the field's response): 24 s on 16 vCPUs (AMD EPYC).", "r²SCAN DFPT Raman tensors and χ⁽²⁾ with their ground state (10 atoms, 3×3×3 k-mesh, 5×5×5 k-mesh for the density and further k-points of its own for the field's response): 88 s on 16 vCPUs (AMD EPYC).", "Together these used 30 vCPU-minutes."]}}